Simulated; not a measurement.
{"property": "energy of a planar fault", "host": "Zr", "host_structure": "hcp", "fault": "I1 stacking fault on (0 0 0 1)", "condition": "+2% of biaxial strain", "series": ["The I1 stacking fault on (0 0 0 1) in hcp Zr, by biaxial strain"], "definition": "The energy is the excess over the perfect crystal, for each unit of the fault's area. The strain lies in the fault's plane, and the crystal is free along the normal.", "method": "r²SCAN, with plane waves and PAW, in a periodic cell of 9 atoms with no vacuum, and one fault in its 23 Å. The stacking defines the structure, so none was searched for. The atoms and the cell relaxed along the normal, keeping the threefold symmetry. The plane waves faded out smoothly about a cutoff of 300 eV, with Gaussian smearing of 0.2 eV, and energies are taken to zero width. It was relaxed on 18×18×3 (generalised) k-points, and its energy is on 34×34×5 (generalised). The DFT code's search for lower electronic states ran on each final structure, and included magnetic ones. PBEsol, RPBE and LDA repeated it as single points on r²SCAN's structures, at 300, 300 and 300 eV. The structures were scaled by 0.986 for PBEsol, 1.007 for RPBE and 0.976 for LDA, which brings the pure host to that functional's own volume. There is no spin–orbit coupling, and no vibration or temperature. Neighbours are listed out to 3.89 Å, or to 1.22 times the nearest one's distance if that is more.", "known_errors": "Against measured intrinsic faults in eight fcc metals, three of them from compilations, the median error was 7% (11 mJ/m²) in r²SCAN, 9% in PBEsol and 21% in RPBE. Other stackings weren't checked, nor any hcp metal but Co. Cells half as long again moved 14 faults' energies by 1.2 mJ/m² (0.5%) on average, and at most by 9 (2.5%). A metal's expansion is an estimate, corrected by the finer mesh's stress and a guessed stiffness, and can differ by 0.05 Å from its relaxed structure's. The effect of strain or of carriers hasn't been checked against measurements.", "fault_energy_mJ_per_m2": {"r2SCAN": 177, "PBEsol": 160, "RPBE": 152, "LDA": 160}, "agreement": "The methods agree on the sign. They span 25, or 15% of their mean size.", "at_the_fault_r2SCAN": {"energy_for_each_cell_of_the_plane_meV": 104.7, "area_of_that_cell_ang2": 9.49, "on_the_coarser_mesh_mJ_per_m2": 176, "expansion_along_the_normal_ang": 0.04, "layers_by_cubic_or_hexagonal_stacking": "hhhhchhhh", "nearest_inequivalent_atoms": [{"element": "Zr", "height_ang": -5.11, "stacking": "hexagonal", "neighbours_ang": "3 Zr at 3.172, 3 Zr at 3.192, 6 Zr at 3.310"}, {"element": "Zr", "height_ang": -2.55, "stacking": "hexagonal", "neighbours_ang": "3 Zr at 3.186, 3 Zr at 3.192, 6 Zr at 3.310"}, {"element": "Zr", "height_ang": 0.0, "stacking": "cubic", "neighbours_ang": "6 Zr at 3.186, 6 Zr at 3.310"}]}, "perfect_crystal_r2SCAN": {"space_group": "P6_3/mmc (194)", "unstrained_cell_to_which_the_indices_refer": {"a_ang": 3.245, "b_ang": 3.245, "c_ang": 5.155, "alpha": 90.0, "beta": 90.0, "gamma": 120.0}, "bulk_modulus_at_fixed_shape_and_sites_GPa": 95, "stress_xx_yy_zz_GPa_tension_positive": [3.3, 3.3, 0.0], "atoms": [{"element": "Zr", "neighbours_ang": "6 Zr at 3.179, 6 Zr at 3.310"}]}, "structure_r2SCAN": {"space_group": "R-3m (166)", "cell_ang": [[3.31, 0.0, 0.0], [1.655, 2.866, 0.0], [-1.655, 0.955, 22.908]], "atoms_ang": ["Zr 0.000 0.000 -0.021", "Zr 3.310 1.911 2.524", "Zr 1.655 2.866 5.056", "Zr 3.310 1.911 7.614", "Zr 1.655 2.866 10.163", "Zr 1.655 0.955 12.713", "Zr 1.655 2.866 15.270", "Zr 1.655 0.955 17.803", "Zr 1.655 2.866 20.347"]}, "run_times": ["r²SCAN relaxation of the perfect crystal, in the DFT code (2 atoms): 15 s on 8 vCPUs (AMD EPYC).", "r²SCAN relaxation of a fault, with single points of it and of the perfect crystal, in the DFT code (9 atoms): 231 s on 16 vCPUs (AMD EPYC 9755).", "PBEsol search for the perfect crystal's volume, in the DFT code (2 atoms): 27 s on 8 vCPUs (Intel Xeon).", "PBEsol single points on r²SCAN's structures, in the DFT code (9 atoms): 96 s on 16 vCPUs (AMD EPYC 9755).", "RPBE search for the perfect crystal's volume, in the DFT code (2 atoms): 25 s on 8 vCPUs (Intel Xeon).", "RPBE single points on r²SCAN's structures, in the DFT code (9 atoms): 96 s on 16 vCPUs (AMD EPYC 9755).", "LDA search for the perfect crystal's volume, in the DFT code (2 atoms): 25 s on 8 vCPUs (Intel Xeon).", "LDA single points on r²SCAN's structures, in the DFT code (9 atoms): 133 s on 16 vCPUs (Intel Xeon Platinum 8259CL)."]}